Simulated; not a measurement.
{"formula": "SrRh2B2", "space_group": "Fddd", "property": "relaxed structure and formation energy", "method": {"name": "r²SCAN", "program": "dft", "known_error": "On alloys and other crystals with few anions or none in our tests, it missed measured formation enthalpies by 0.05 eV per atom and volumes by 1.5% on average."}, "notes": ["A learned potential took the relaxation's first steps, and DFT finished it. No distortion of lower symmetry was looked for, except any that an order of spins or orbitals brings, so the crystal may be unstable against one.", "The hull is built from a list of measured and predicted phases of these elements, in the same method. Most of those were relaxed by a learned potential and then loosely by DFT, which in a few left the potential's cell as it was.", "In our tests the cohesive energies of 22 transition metals missed by 0.4 eV per atom on average, and a compound carries its elements' errors in proportion.", "The states at the Fermi level are averaged over about 0.1 eV."], "caution": "Some of these results are doubtful; see the notes after them.", "structure": {"origin_choice": 2, "cell": {"a": 6.034, "b": 9.396, "c": 10.639}, "sites": [["Sr", "8a", 0.125, 0.125, 0.125], ["Rh", "16g", 0.125, 0.125, 0.4943], ["B", "16f", 0.125, 0.4532, 0.125]], "relaxed_in": "r²SCAN", "before_relaxation": {"source": "a measured one from the Crystallography Open Database", "space_group": "Fddd", "origin_choice": 2, "cell": {"a": 5.989, "b": 9.399, "c": 10.672}, "sites": [["Sr", "8a", 0.125, 0.125, 0.125], ["Rh", "16g", 0.125, 0.125, 0.4949], ["B", "16f", 0.125, 0.453, 0.125]]}}, "values": {"formation_energy_eV_per_atom": -0.646, "energy_above_hull_meV_per_atom": 0, "cohesive_energy_eV_per_atom": 5.66, "band_gap_eV": 0.0, "states_at_fermi_level_per_eV_per_atom": 0.18, "unenhanced_sommerfeld_coefficient_mJ_per_K2_per_mol_of_atoms": 0.42, "density_g_per_cm3": 6.94, "volume_Å3_per_atom": 15.08, "magnetic_order": "none", "dimensions_of_bonding": 3, "is_polar": false, "nearest_neighbours_Å": {"Rh–B": 2.1, "Sr–Rh": 3.07}, "neighbours": {"Sr": "8 Rh (4 at 3.07 and 4 at 3.32 Å), 10 B (2 at 3.08, 4 at 3.14 and 4 at 3.42 Å) and 4 Sr at 3.86 Å", "Rh": "4 B (2 at 2.10 and 2 at 2.13 Å), 3 Rh (1 at 2.78 and 2 at 2.79 Å) and 4 Sr (2 at 3.07 and 2 at 3.32 Å)", "B": "4 Rh (2 at 2.10 and 2 at 2.13 Å) and 5 Sr (1 at 3.08, 2 at 3.14 and 2 at 3.42 Å)"}, "lowest_mixture_of_other_formulas": [{"formula": "Sr2Rh5B4", "space_group": "Fmmm", "share_of_atoms": 0.87, "formation_energy_eV_per_atom": -0.634, "structure_is_from": "the Materials Project"}, {"formula": "SrB6", "space_group": "Pm-3m", "share_of_atoms": 0.098, "formation_energy_eV_per_atom": -0.527, "structure_is_from": "the Materials Project"}, {"formula": "Sr6Rh", "space_group": "Pnma", "share_of_atoms": 0.033, "formation_energy_eV_per_atom": -0.149, "structure_is_from": "Alexandria"}], "energy_above_that_mixture_meV_per_atom": -38}, "measured": ["Measured at an unlisted temperature: a = 5.989 Å, b = 9.399 Å and c = 10.672 Å (Zeitschrift für Naturforschung B 34, 1221, 1979; COD 7209441). The relaxed volume is 0.4% larger. In the measured cell, the relaxed fractional coordinates put every atom within 0.01 Å of its measured place.", "Measured: volume 15.02 Å³/atom (diffraction)."], "notes_on_the_results": {"notes": ["The formation energy is relative to fcc Sr (ferromagnetic in r²SCAN, unlike the real metal; the moments lower it by about 8 meV per atom), fcc Rh and α-rhombohedral B.", "Learned potentials relaxed some other structures of this formula and put them higher, and DFT didn't calculate them, so one may still be lower. The nearest is in space group I4/mmm, and is estimated to lie about 40 meV per atom higher.", "The relaxed crystal is itself among the listed phases, one from the Materials Project, and the Materials Project or the COD lists a sample in its space group.", "No lower state came from starting with parallel spins.", "It has no gap, as the valence and conduction bands overlap, by at least 0.46 eV."]}, "run_times": {"relaxation_and_ground_state": ["r²SCAN single point, 5 runs (10 atoms): from 4 s (240 k-points, light settings) to 21 s (240 k-points, spin-polarised, light settings) on 4 vCPUs (AMD EPYC), summing to 68 s.", "r²SCAN relaxation (10 atoms, 256 k-points, 6 steps): 11 s on 16 vCPUs (AMD EPYC).", "r²SCAN single point with band energies, 2 runs (10 atoms, 7×7×7 k-mesh): 6 s (bands at 258 k-points) and 19 s (bands at 849 k-points) on 16 vCPUs (AMD EPYC).", "r²SCAN single point with band energies, 2 runs (10 atoms, 7×7×7 k-mesh): 7 s (bands at 33 k-points) and 9 s (bands at 49 k-points) on 4 vCPUs (AMD EPYC).", "Together these used 15 vCPU-minutes."]}}